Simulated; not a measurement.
{"formula": "Sr2Ir2O7", "space_group": "Imma", "property": "Bader charges", "method": {"name": "r²SCAN, with Bader's analysis of the density", "program": "our DFT code", "known_error": "In our tests on over 100 crystals, our DFT code's and VASP's mean charges of an element differed by 0.01 e in the median, and by about 0.3 e at most, in perchlorates, where our DFT code's match a calculation with all the electrons."}, "notes": ["Sites are numbered by element in the order of the structure's list, and are given only where an element's atoms differ by 0.05 e or more.", "A Bader charge is not an oxidation state: in a salt it's usually smaller, and in an alloy it also counts how the atoms share the space.", "Our own script averages the atoms' charges, and gives any maximum of the density on a bond between two like atoms of a non-metal or metalloid to those atoms.", "Electrons between the atoms, as in an electride, count as an atom's unless the density has a maximum there.", "The values leave out spin–orbit coupling.", "The remaining notes are on the crystal's structure and ground state.", "Without a U, r²SCAN can turn an insulating oxide or halide with moments into a metal.", "The magnetic orders were compared without spin–orbit coupling, which is strong on Ir, and can change which is lowest.", "r²SCAN can give a metal moments that are too large, or that the real one lacks, and can choose the wrong order."], "caution": "The crystal's structure or ground state is in some doubt; see the notes after the results.", "values": {"mean_charges_e": {"Sr": 1.63, "Ir": 2.08, "O": -1.06}, "charges_of_unlike_sites_e": {"Ir1": 2.13, "Ir2": 2.02, "O1": -1.01, "O2": -1.16, "O3": -1.02}, "mean_basin_volumes_Å3": {"Sr": 15.9, "Ir": 11.6, "O": 12.5}}, "structure": {"cell": {"a": 7.356, "b": 10.234, "c": 7.593}, "sites": [["Sr", "4a", 0, 0, 0], ["Sr", "4c", 0.25, 0.25, 0.25], ["Ir", "4b", 0, 0, 0.5], ["Ir", "4d", 0.25, 0.25, 0.75], ["O", "4e", 0, 0.25, 0.8521], ["O", "8h", 0, 0.0928, 0.2827], ["O", "16j", 0.2028, 0.1174, 0.569]], "relaxed_in": "r²SCAN", "starting_structure": "a guess, made by putting other elements into another crystal's structure, and relaxing or resizing it with learned potentials"}, "ground_state": {"method": "r²SCAN", "program": "our DFT code", "energy_above_hull_meV_per_atom": 0, "magnetic_order": "ferrimagnetic"}, "notes_on_the_results": {"notes": ["The remaining notes are on the crystal's structure and ground state.", "Learned potentials relaxed some other structures of this formula and put them higher, and DFT didn't calculate them, so one may still be lower.", "By the formula's charges, its Ir has four 5d electrons, and in an octahedron spin–orbit coupling usually leaves such an ion with no moment (J = 0). So the real crystal may well have no moments on Ir, and no order of them. In our tests K₂OsBr₆ and Ba₂YIrO₆ kept their moments even with the coupling, though both are really non-magnetic (Warzanowski et al., doi:10.1103/PhysRevB.108.125120, 2023; and Hammerath et al., arXiv:1707.06027, 2017)."]}, "run_times": {"this_property": ["Our DFT code, r²SCAN single point with Bader charges (22 atoms, 384 k-points, spin-polarised): 54 s on 16 vCPUs (AMD EPYC)."]}}